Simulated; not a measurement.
{"formula": "CaMn2Bi2", "space_group": "P-3m1", "property": "magnetocrystalline anisotropy and orbital moments", "method": {"name": "r²SCAN with spin–orbit coupling, in the projected form, by second variation", "program": "dft", "known_error": "On insulators with first-row d³ or high-spin d⁵ ions in our tests, it missed the measured anisotropy by up to 0.35 meV per magnetic atom. On eight of those in the DFT code, second variation missed by up to 0.13 meV, which was half of that crystal's measured value, and gave the wrong sign for one with a tiny anisotropy. r²SCAN has no unique form for spins that can tilt. On 60 random magnets with small cells, in the DFT code but with older PAW data and coarser k-meshes, the spin–orbit part in its multicollinear form, which we trust less, differed from the projected form's by a median of 21%, and had the other sign for 6. In the projected form, second variation came within 10% of self-consistent runs for 56 of the 58 of those that had both."}, "notes": ["In the calculated order, spins are opposed in all of the Mn–Mn pairs at 3.19 Å and in none at 4.60 Å. The real crystal's pattern can be another.", "With so heavy an element, second variation can be a third off a self-consistent result.", "None of the insulators with first-row d³ or high-spin d⁵ ions that we set against measurement had a measured anisotropy over 0.3 meV per magnetic atom. Where the calculated one was larger, PBE and r²SCAN have differed by as much as a factor of two or three.", "The anisotropy is for 0 K, and includes the dipolar energy. We haven't tested the orbital moments against measurements.", "The remaining notes are on the crystal's structure and ground state.", "The ground state's two gaps alone don't show whether spin–orbit coupling has inverted the bands.", "Without spin–orbit coupling, the gap in r²SCAN+rVV10 of a compound of Pb, Bi or Po can be far wider than the real one, as it is in PbTe and Bi₂Te₃.", "With spin–orbit coupling a gap in r²SCAN+rVV10 is usually too narrow, unless the bands are inverted, so it needn't be nearer the real one than the gap without.", "r²SCAN+rVV10 can choose the wrong magnetic order, or give one to a crystal that really has none."], "structure": {"cell": {"a": 4.596, "c": 7.561}, "sites": [["Ca", "1a", 0, 0, 0], ["Mn", "2d", "1/3", "2/3", 0.3834], ["Bi", "2d", "1/3", "2/3", 0.7519]], "relaxed_in": "r²SCAN+rVV10", "starting_structure": "a calculated one from the Materials Project"}, "values": {"anisotropy_constant_MJ_per_m3": -2.77, "anisotropy_energy_meV_per_magnetic_atom": -1.2, "easy_plane_at_right_angles_to": "c", "direction_is_clear_of_the_known_error": true, "orbital_moments_μB": {"spins along c": {"Mn": 0.025}, "spins along a": {"Mn": 0.072}}}, "measured": ["The measured direction of the moments is in the basal plane, by neutron diffraction (quoted by Sangeetha et al., arXiv:1710.05976, 2017).", "A measured direction is that of the real order, which may not be the calculated one, and can change with temperature."], "ground_state": {"method": "r²SCAN+rVV10", "program": "dft", "energy_above_hull_meV_per_atom": 8, "magnetic_order": "antiferromagnetic"}, "notes_on_the_results": {"notes": ["Spin–orbit coupling is added to the collinear state by second variation. In r²SCAN the spin moments within atomic spheres are Mn ±4.31 μB. Without spin–orbit coupling, and on a rough k-mesh, the gap is about 0.5 eV.", "The spins lie in the plane at right angles to c. Along c they cost 1.19 meV per magnetic atom more, so K = −2.77 MJ/m³, to within about 0.14 from the k-points and their smearing.", "In meV per magnetic atom, the energy along a less that along c is made of −1.15 from spin–orbit coupling in second variation and −0.04 from the dipolar fields between the atoms (without a sample's shape). Half the change in each element's spin–orbit energy is Ca +0.00, Mn −0.40, Bi −0.64. That splits what two elements cause together equally between them, and would add up to the first part if second order were exact.", "Orbital moments are means over a site's atoms, projected on orthogonalised (Löwdin) atomic orbitals, in second variation, and positive where parallel to the atom's spin.", "The dipolar part is summed over the spin density of the run without spin–orbit coupling. It leaves out each atom's field on itself, taking an atom to be all the points that lie nearest to it.", "In its projected form, r²SCAN sees the spin density only along the direction that is being tested, so a tilt of the spins away from that direction has no exchange field.", "The finest k-mesh has 3,888 points, with a smearing of 0.05 eV. The directions are compared by their free energies at that smearing. The PAW data and the cutoff, of 528 eV, are the defaults of the DFT code."]}, "run_times": {"this_property": ["r²SCAN single point (5 atoms, 144 k-points, spin-polarised): 19 s on 4 vCPUs (Intel Xeon).", "NumPy and SciPy, dipolar sum over the spin density: 5 s on 4 vCPUs (Intel Xeon).", "r²SCAN single point with force-theorem magnetic anisotropy, continued from the converged state, 2 runs (5 atoms, 144 k-points, spin-polarised): 2.1 min (1,152-point k-mesh for the non-self-consistent bands) and 3.8 min (3,888-point k-mesh for the non-self-consistent bands) on 4 vCPUs (Intel Xeon).", "Together these used 25 vCPU-minutes."]}}